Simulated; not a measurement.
{"material": "amorphous B₆₁H₂₃N₁₆ at 2.078 g/cm³", "nominal_atomic_percent": {"B": 61.0, "H": 23.0, "N": 16.0}, "how_its_cells_were_made": "Learned potentials (NEPs) cooled 6 melts of about 119 atoms (starting temperature 3000 to 3200 K) at 6.5 to 7.1 K/ps, at the stated density. Of several coolings of each, the amorphous one of lowest energy was annealed by the learned potential PET-MAD. The amorphous ones were 4 from NEP89. VASP, in r²SCAN+rVV10 without spin, then relaxed each glass's atoms at 0 K. Springs hindered gas molecules from forming while it was hot. The density is an input. So fast a quench leaves far more dangling bonds than a real film has, and the composition may really crystallise or unmix.", "cell": "Number 2 of 3. One cell's values scatter about the glass's.", "atoms_in_the_cell": {"B": 72, "H": 27, "N": 19}, "structure": {"method": "A learned potential's quench, last relaxed in r²SCAN+rVV10 by our DFT code.", "cubic_cell_side_angstrom": 9.496, "positions_angstrom": {"B": [[3.83, 1.34, 0.14], [2.66, 9.47, 2.91], [3.71, 6.9, 1.55], [4.73, 7.42, 5.21], [4.87, 5.56, 8.04], [7.47, 9.4, 8.1], [7.83, 0.28, 3.93], [3.61, 4.92, 6.73], [1.37, 6.87, 8.72], [2.07, 7.89, 3.89], [7.17, 6.26, 1.25], [2.58, 8.79, 6.63], [7.56, 5.26, 9.39], [3.61, 1.48, 2.97], [7.73, 4.42, 6.17], [8.1, 6.91, 9.45], [2.17, 6.02, 6.28], [1.92, 8.85, 8.26], [7.72, 6.22, 7.93], [3.28, 2.32, 1.5], [2.79, 6.19, 9.31], [5.3, 8.1, 9.47], [5.76, 5.17, 0.22], [9.05, 9.33, 5.81], [1.55, 7.79, 5.54], [2.2, 7.35, 7.34], [5.64, 3.26, 6.27], [7.92, 7.26, 3.46], [2.84, 9.4, 0.06], [4.08, 8.55, 4.0], [4.53, 4.46, 5.37], [2.53, 9.22, 4.93], [5.48, 6.7, 1.23], [3.2, 8.49, 1.52], [6.86, 1.12, 6.04], [0.76, 5.84, 7.39], [8.99, 1.46, 9.43], [6.18, 6.45, 7.15], [4.48, 9.35, 0.71], [8.19, 2.14, 2.21], [1.72, 9.38, 1.43], [1.99, 0.89, 6.01], [1.58, 5.07, 8.75], [4.46, 6.46, 9.43], [0.23, 7.23, 0.52], [3.2, 4.57, 8.34], [4.34, 9.41, 2.56], [3.6, 6.84, 3.82], [1.11, 5.16, 3.91], [4.78, 1.35, 1.64], [8.81, 9.28, 1.81], [4.58, 5.99, 2.68], [6.37, 6.53, 5.41], [7.3, 2.57, 7.99], [1.92, 4.49, 7.12], [6.8, 7.83, 8.33], [3.94, 7.65, 6.74], [3.69, 6.08, 5.43], [4.15, 9.0, 5.68], [6.8, 7.83, 0.67], [6.48, 4.97, 8.09], [0.38, 8.88, 8.97], [4.93, 7.33, 8.0], [8.67, 6.97, 5.79], [6.91, 2.56, 4.19], [6.31, 4.75, 5.03], [8.16, 3.82, 0.42], [2.13, 6.31, 4.6], [2.12, 1.39, 0.61], [7.73, 4.62, 2.77], [5.12, 5.9, 4.38], [1.95, 1.45, 2.35]], "H": [[0.93, 3.91, 2.24], [2.64, 1.83, 6.36], [4.46, 4.83, 2.41], [3.87, 3.79, 4.63], [4.76, 2.74, 6.91], [7.08, 8.83, 1.23], [5.4, 4.15, 0.73], [0.02, 4.89, 4.33], [1.04, 2.98, 9.29], [0.96, 4.52, 0.11], [8.56, 3.68, 5.72], [0.46, 6.39, 1.34], [4.2, 1.84, 8.62], [1.34, 1.8, 8.25], [3.33, 3.5, 1.42], [1.44, 3.53, 6.62], [5.76, 1.19, 7.78], [5.83, 1.91, 1.67], [3.86, 1.96, 4.01], [0.08, 1.65, 6.71], [0.28, 1.68, 5.12], [1.19, 7.78, 3.11], [1.08, 1.99, 2.95], [5.88, 3.96, 3.1], [3.65, 3.61, 8.84], [4.75, 0.46, 6.03], [2.43, 4.67, 2.35]], "N": [[8.77, 5.86, 6.84], [1.51, 4.55, 2.75], [8.21, 2.67, 9.02], [8.22, 3.58, 1.85], [1.04, 1.96, 9.21], [6.71, 3.98, 3.73], [6.27, 2.21, 5.38], [6.78, 3.73, 7.27], [7.77, 6.07, 2.6], [0.12, 8.06, 5.78], [6.77, 1.17, 7.57], [7.72, 1.67, 3.48], [7.63, 7.04, 4.87], [8.75, 0.21, 8.54], [7.69, 0.17, 5.4], [0.42, 8.69, 1.02], [8.65, 1.14, 1.36], [8.27, 8.69, 3.07], [0.46, 1.09, 5.94]]}}, "density": {"method": "It's an input.", "g_per_cm3": 2.08}, "pressure": {"method": "The static pressure at that density, in r²SCAN+rVV10 by our DFT code.", "known_error": "It was within 1.5 GPa of VASP's in 19 films. It depends on the quench, and isn't a prediction of a deposited film's stress.", "gpa": 4.8}, "thermal_conductivity": {"method": "Calculated by the harmonic theory of Allen and Feldman, in r²SCAN+rVV10 without spin, by our plane-wave PAW DFT code. That relaxed the cell's atoms again at its volume, to 0.003 eV/Å, and found its force constants by perturbation theory, at 500 eV and the k-point (¼, ¼, ¼). They were interpolated to 4×4×4 wavevectors. The long-ranged forces of the Born charges are left out in this cell, and the levels there are smeared by 0.05 eV. A mode's diffusivity sums its couplings to the others by the heat flux, and we gave that sum's delta function a Gaussian's standard deviation of 2.2 meV, which is four spacings of the lower half of the modes. The modes have Bose–Einstein statistics, and the structure is frozen at every temperature. Anharmonicity, the long free paths of sound waves, any electrons' heat and a film's interfaces are left out.", "known_error": "It failed its check, and can read far too low. For 17 films of silicon nitride, silicon and carbon at room temperature, it gave a median 0.7 of the measured value, and 0.4 to 1.0 for eight in ten. It told them apart no better than one constant does. Hydrogenated silicon came out at a third of the measured value, and a bulk diamond-like carbon at under a tenth. Three carbon films read 0.8 to 1.5 at room temperature, and 0.4 to 0.9 at 100 K.", "cautions": ["Some of these results are doubtful; see the notes after them."], "at_300_k_w_per_m_k": 1.1, "along_x_y_and_z_at_300_k_w_per_m_k": [0.984, 1.11, 1.21], "by_temperature_w_per_m_k": {"100 K": 0.347, "150 K": 0.568, "200 K": 0.775, "250 K": 0.954, "300 K": 1.1, "400 K": 1.32, "500 K": 1.45, "600 K": 1.54}, "notes_on_the_results": {"cautions": ["In this cell, halving or doubling the Gaussian changes the value at 100 K by 24%.", "Its response to a field was very uneven, or off by over 10% by the program's estimate, so it was run again without the field."]}}, "notes_on_the_results": {"remarks": ["2 of the 6 melts ended with crystallites or stacked layers, and are left out.", "One melt gave no relaxation. The relaxation stalled."]}, "run_times": ["r²SCAN+rVV10 relaxation, perturbation theory with a field and Allen–Feldman sums in our DFT code (118 atoms): 558 s on 16 vCPUs (AMD EPYC).", "r²SCAN+rVV10 relaxation, perturbation theory and Allen–Feldman sums in our DFT code (118 atoms): 347 s on 16 vCPUs (AMD EPYC)."]}